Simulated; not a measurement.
{"formula": "K2Au2UTe4", "space_group": "C2/m", "property": "refractive index and optical absorption", "method": {"name": "r²SCAN+rVV10 by independent particles, moved to HSE06's gap, without excitons, local fields, phonons or spin–orbit coupling", "program": "dft", "known_error": "We have no test on magnets, and in our tests on 54 other crystals with direct gaps over 1.2 eV, it missed the refractive index measured below the gap by 3% on average."}, "notes": ["Spin–orbit coupling, which is left out, splits a partly filled f shell, and may change the gap and this spectrum markedly.", "The onsets share the error of HSE06's gap. We have no test on such magnets, and in our tests on four magnetic dioxides of actinides HSE06 missed the measured gap by 0.3 eV on average.", "The remaining notes are on the crystal's structure and ground state.", "A partly filled 5f shell has several states in r²SCAN, and a calculation can end in one that is up to 0.1 eV per atom above the lowest, with another gap and another ranking of the magnetic orders.", "The ground state's moments on uranium are the spins alone, without the orbital moments that spin–orbit coupling brings. The real moments on uranium, and their order, may be quite different, or they may vanish.", "The ground state's band edges weren't searched for again with spin–orbit coupling, so its gap with that may be too wide. The ground state's two gaps alone don't show whether spin–orbit coupling has inverted the bands.", "Without spin–orbit coupling, a narrow gap in r²SCAN+rVV10 of a compound of Sb, Te, Hg or Tl can be too wide as well as too narrow.", "r²SCAN+rVV10 can choose the wrong magnetic order, or give one to a crystal that really has none."], "structure": {"cell": {"a": 15.878, "b": 4.432, "c": 8.414, "beta": 110.15}, "sites": [["K", "4i", 0.1326, 0, 0.5794], ["Au", "4i", 0.3214, 0, 0.0062], ["U", "2a", 0, 0, 0], ["Te", "4i", 0.2002, 0, 0.207], ["Te", "4i", 0.4888, 0, 0.2503]], "relaxed_in": "r²SCAN+rVV10", "starting_structure": "a calculated one from the Alexandria database"}, "values": {"refractive_index_at_long_wavelengths": 2.97, "electronic_permittivity": 8.81, "refractive_index_at_589_nm": 3.1, "refractive_index_at_589_nm_by_polarisation": {"along b": 3.05, "at 10° from a": 3.11, "at 10° from c": 3.2}, "birefringence_at_long_wavelengths": 0.389, "birefringence_at_589_nm": 0.149, "abbe_number": null, "onset_of_direct_absorption_at_1_per_μm_eV": 1.27, "onset_above_band_gap_eV": 0.34, "onset_of_direct_absorption_at_10_per_μm_eV": 1.8, "direct_absorption_at_589_nm_per_μm": 16, "efficiency_of_an_ideal_solar_cell_0.5_μm_thick_by_direct_absorption_percent": 23.1}, "ground_state": {"method": "r²SCAN+rVV10", "program": "dft", "energy_above_hull_meV_per_atom": 25, "magnetic_order": "antiferromagnetic"}, "notes_on_the_results": {"notes": ["Every transition is moved up by 0.60 eV, which makes the least direct gap 1.00 eV, as in HSE06. The band gap in HSE06 is 0.93 eV, and without phonons nothing is absorbed between the two.", "The transition across r²SCAN+rVV10's least direct gap is forbidden or nearly so: its Kane energy 2|p|²/m is under 0.01 eV. The first transition at that point whose mean Kane energy is 1 eV or more lies 0.83 eV higher.", "Some polarisation reaches 1 per μm at 1.03 eV, and at 1.74 eV all of them do, a spread of 0.71 eV. The first polarisation lies along b and the last at 8° from c, 90° apart. In between, the strongest absorption falls back to 0.64 per μm, at 1.14 eV.", "Up to 8 eV, the mean ε₂, smoothed by 0.1 eV, has peaks of 5.5 at 1.9 eV, 9.0 at 4.5 eV and 7.2 at 6.2 eV.", "Light of 589 nm lies above the direct gap, so the index there is the real part of a complex one, which we haven't tested and which can change fast with the wavelength. The mean index doesn't rise from 656 nm to 486, where it is 3.51 and 3.19, so it has no Abbe number.", "Sunlight (AM1.5G) offers 51.8 mA/cm² above the band gap of 0.93 eV, of which a film 500 nm thick on a mirror, with no reflection at its front, absorbs 39.6 by direct transitions. With only the radiative loss of a perfect absorber with that gap, a film's efficiency would be 23.1%. That is as uncertain as the absorption near the edge.", "The shift exceeds the gap that it corrects, so the strength of the absorption near the edge is uncertain. Where that absorption is strong, the index is uncertain too, even at long wavelengths. In a magnet one shift for all transitions is crude, and those within an ion's own shell, which colour many such crystals, are missing. With uranium, spin–orbit coupling could lower the edge by anything from almost nothing to about 1.2 eV, and no value from this spectrum is corrected for that. If p, d or f levels of Au, uranium and Te form a band edge, spin–orbit coupling mixes them, which can brighten a weak or forbidden transition, though not one that parity forbids, and can shrink the spread between polarisations. r²SCAN+rVV10 misplaces the f levels of uranium, so the transitions from or to them are unreliable."]}, "run_times": {"this_property": ["HSE06 single point with band energies, 3 runs (18 atoms, 24 k-points, bands at 5 k-points, spin-polarised): 21 to 48 min each on 32 vCPUs (Intel Xeon), summing to 91 min.", "PBEsol+U single point, 2 runs (18 atoms, 5 k-points, spin-polarised): 51 s to 5.8 min each on 4 vCPUs (Intel Xeon).", "PBEsol+U search for the lowest filling of the orbitals (18 atoms, 5 k-points, spin-polarised, light settings): 7.5 min on 4 vCPUs (Intel Xeon).", "r²SCAN+rVV10 single point with independent-particle optics, 2 runs (18 atoms, 80 k-points, spin-polarised): 3.6 min (1 k-point for the optics, 48 empty bands) and 2.1 h (121 empty bands, k·p interpolation between the k-points) on 16 vCPUs (Intel Xeon).", "Together these used 83 vCPU-hours."]}}